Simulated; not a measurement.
{"formula": "Cr3RuRh4", "space_group": "I4/mmm", "property": "electric field gradients and quadrupole couplings", "method": {"name": "r²SCAN", "program": "dft", "known_error": "In our tests on 74 crystals, none a known magnet or with a U, 83 quadrupole couplings lay typically 10% from the measured ones, but small ones can be far off, and in four salts with nearly degenerate d orbitals Fe's Mössbauer splittings were mostly 1.6 to 3 times too large."}, "notes": ["The gradients are for atoms at rest. Vzz is the tensor's principal value of largest size. A coupling is the size of eQVzz/h, for the isotope's tabulated quadrupole moment Q (Stone, IAEA, INDC(NDS)-0833, 2021). A site's number counts its element's sites in the structure's order.", "The gradients are those of the magnetic state, whose order, uneven filling of the orbitals or slight distortion can give a site a gradient or an asymmetry that the structure's symmetry forbids. Where it makes a site's atoms differ, the largest is given. An NQR line leaves out the hyperfine field of that order, which would split it.", "The remaining notes are on the crystal's structure and ground state.", "r²SCAN puts the magnetic metals Cr, Fe and Co too low in energy beside many of their compounds, so one that has been made can seem unstable, most of all where that element is among its competing phases.", "r²SCAN can give a metal moments that are too large, or that the real one lacks, and can choose the wrong order.", "r²SCAN's large moments on Cr made several metals' volumes over 5% too large in our tests."], "caution": "Some of these results are doubtful; see the notes after them.", "values": {"sites": {"Cr1": {"Vzz_1e21_V_per_m2": -0.45, "asymmetry": 0.0, "Vzz_axis": "along c", "isotope": "53Cr", "quadrupole_coupling_size_MHz": 1.62, "highest_NQR_line_MHz": 0.81}, "Cr2": {"Vzz_1e21_V_per_m2": -0.62, "asymmetry": 0.0, "Vzz_axis": "along c", "isotope": "53Cr", "quadrupole_coupling_size_MHz": 2.26, "highest_NQR_line_MHz": 1.13}, "Ru": {"Vzz_1e21_V_per_m2": -1.41, "asymmetry": 0.0, "isotope": "101Ru", "quadrupole_coupling_size_MHz": 15.7, "highest_NQR_line_MHz": 4.71}, "Rh": {"Vzz_1e21_V_per_m2": -1.74, "asymmetry": 0.56}}}, "structure": {"cell": {"a": 3.805, "c": 15.028}, "sites": [["Cr", "2a", 0, 0, 0], ["Cr", "4e", 0, 0, 0.2494], ["Ru", "2b", 0, 0, 0.5], ["Rh", "8g", 0, 0.5, 0.1246]], "relaxed_in": "r²SCAN", "starting_structure": "a calculated one from the Alexandria database"}, "ground_state": {"method": "r²SCAN", "program": "dft", "energy_above_hull_meV_per_atom": 14, "magnetic_order": "antiferromagnetic"}, "notes_on_the_results": {"notes": ["At Cr2, a coarser mesh of k-points changes the gradient by 7%.", "By Löwdin's projections, Cr1's d orbitals hold 4.94 electrons, and dxy + dx²−y² − (dxz + dyz)/2 − dz² is −0.04, with z along the axis of Vzz; Cr2's d orbitals hold 4.94 electrons, and dxy + dx²−y² − (dxz + dyz)/2 − dz² is +0.06, with z along the axis of Vzz. These counts move charge from anions to cations, so they compare only between sites with like neighbours, and to about 0.03 electron. A positive imbalance makes Vzz more positive, but uneven p orbitals, which aren't counted, often outweigh it.", "At Ru and Rh, a coarser mesh of k-points may change the gradient by up to a quarter, or by 0.04 × 10²¹ V/m² where it is small.", "The remaining notes are on the crystal's structure and ground state.", "The ground state leaves out spin–orbit coupling, which is strong on Ru, and can change or remove the moments, and with them the order and any gap."]}, "run_times": {"this_property": ["r²SCAN single point with electric field gradients, 2 runs (16 atoms, spin-polarised): 28 s (392 k-points) and 39 s (864 k-points) on 16 vCPUs (AMD EPYC).", "r²SCAN single point (16 atoms, 392 k-points, spin-polarised): 37 s on 16 vCPUs (AMD EPYC).", "Together these used 28 vCPU-minutes."]}}